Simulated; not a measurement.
{"reaction": "[NbOF₃(H₂O)₂] + HF ⇌ [NbF₄(OH)(H₂O)] + H₂O", "what": "Exchange of hydroxide, oxide or water for HF, to give Nb(V) with 4 × fluoride, at a net charge of 0", "ligand": {"name": "fluoride", "as_a_neutral_molecule": "HF", "SMILES_without_its_movable_protons,_and_with_its_donors_numbered": "[F-:1]"}, "about": "An equilibrium in water at 25 °C and infinite dilution, of the sort that decides what wet etches, cleans and polishes dissolve and keep in solution. A complex here has one central atom, and is given in its lowest form found, with whatever number of bound waters that has. Ions and ligands are crossed to fill series, so many of these species would really precipitate, polymerise or react further, or form too slowly to be seen, and none of that is considered.", "series": ["Exchange of hydroxide, oxide or water for HF, to give M(V) with 4 × fluoride, at a net charge of 0", "Exchange of hydroxide, oxide or water for L, with a charge of 0, to give Nb(V) with 4 × L, at a net charge of 0", "Exchange of hydroxide, oxide or water for HF, to give Nb(V) with n × fluoride, at a net charge of 0", "Exchange of hydroxide, oxide or water for HF, to give Nb(V) with 4 × fluoride, at a net charge of q"], "method": {"solvent": "There are two models of the water, both inside a continuum. The fuller one gives each solute 12 explicit outer waters, beyond any that are bound to its centre. The other has no outer waters. The continuum has no hydrogen bonds, and hydrates small or highly charged ions too weakly, so without outer waters a reaction that neutralises charge is often too favourable by many powers of ten.", "structures": "The learned potential OrbMol-v2, with a cheap continuum and corrections from DFT, searched the number of bound waters, the donors, the protons' places, the shape and the conformation. The lowest forms were then relaxed in B3LYP-D4 by PySCF, in C-PCM water with SMD's radii, with def2-SVP on H to F, def2-TZVP on heavier atoms (less the main groups' f functions), and diffuse functions on N, chalcogens and halogens. They were ranked by their free energy in ωB97M-V, the main method, less 8 kJ/mol for each bound water, which is our estimate of its gain from outer waters. The lowest was given outer waters, as were any close second and any likely form with one or two more bound waters, which may last only among outer ones. The lowest of those was then taken, by that method and the potential's vibrations, or by DFT's own where those were in doubt. It's used in every method. The model with no outer waters uses the form from which that cluster was begun, which needn't be its own lowest. Except under its clusters, a species is described below as it is with no outer waters.", "outer_waters": "The learned potential searched about 250 arrangements of the outer waters on that form, and B3LYP-D4 relaxed the whole of the likeliest cluster in which the solute keeps its protons and ligands. Its vibrations are from one-sided differences of DFT's forces, less the potential's estimate of their anharmonic error. A solute X has the chemical potential of X(H₂O)₁₂, less that of (H₂O)₁₂ at a twelfth of the liquid's concentration. One minimum so stands for the liquid's many arrangements. Bound waters may come off as it relaxes, which leaves more than 12 outer ones, and those further ones are subtracted at water's own chemical potential. The solute's conformation isn't searched again among the waters, so it may keep an inner hydrogen bond that they would really open. A free ligand, or an ion with only water's ligands, usually has the mean of two or three independent searches. Any CCSD(T) value with outer waters is ωB97M-V's, plus what CCSD(T) changes in the reaction without them, in which each proton is for this counted as H₃O⁺ less H₂O. There is none if a species has another form among the waters.", "free_energies": "All methods share the terms for nuclear motion: a rigid rotor with B3LYP-D4's unscaled harmonic vibrations, from differences of its forces, with Grimme's free-rotor entropy for modes under about 100 cm⁻¹. Small imaginary wavenumbers, which waters' nearly free turns often give, count as real. The terms include the spin's multiplicity and the symmetry number, which for a complex and its clusters is that of its donors on the nearest ideal polyhedron, halved if it's chiral and its ligand isn't. A linear complex has the whole molecule's, if that is larger. Other forms, conformers and orbital degeneracy aren't counted. Solutes are at 1 mol/L, and water is the pure liquid.", "stand_ins": "So it searched again, with a closed-shell element standing in for the centre, for the outer waters of [NbOF₃(H₂O)₂], and for the outer waters of [NbF₄(OH)(H₂O)]. DFT relaxed both results with the real element, and the second was taken if it was clearly lower or a new form.", "energies": "Final energies are single points by PySCF, in the def2-TZVPD basis with density fitting, in SMD's continuum of water at 25 °C, with SMD18's radii for Br and I and at least 2 Å for each metal. Elements past Kr have def2's scalar-relativistic core potentials, and there is no other relativity, no spin–orbit coupling and no counterpoise correction. The second continuum is C-PCM, with 1.2 times the van der Waals radii (1.32 Å for H, and at least 2.4 Å for metals) and no surface tensions. The values in a vacuum are on the same structures. There most ions with two or more negative charges don't bind their last electrons, which only the basis holds in. CCSD(T) is a composite estimate of its basis limit in a vacuum, with ωB97M-V's solvation energy added: Hartree–Fock in quadruple zeta, MP2's correlation extrapolated from triple and quadruple zeta (both by PySCF), and Psi4's DLPNO-CCSD(T) less its local MP2 in triple zeta, with its normal cut-offs, but for a tight one on pairs and looser ones on triples. The bases are jun-cc-pV(n+d)Z for H, B to F and Al to Cl, cc-pwCVnZ for the d block, and aug-cc-pwCVnZ less its highest diffuse shell for the heavier p block, with core potentials from Cu on. The d block's outer cores and the heavier p block's d shells are correlated, and other cores are frozen. On 14 small reactions of ours, the local approximation was 0.014 eV (0.6% of their mean size) from canonical CCSD(T) on average, and at most 0.04 eV (3%), and bound every complex a little too weakly. The local approximation can err more for a metal's oxo ions than for other species. On seven such reactions it was within 0.04 eV of canonical CCSD(T) for four, and off by 1.0, 2.2 and 2.3 powers of ten for the rest, the last being for HMnO₄'s pKa with no outer waters, which it puts at −2.0 against the canonical −4.3 (about 50% off).", "water": "With outer waters, a water molecule's chemical potential is the step from (H₂O)₁₂ to (H₂O)₁₃, by the means of about 16 searches of each. Without them, it's that of one molecule in the continuum, at 55.34 mol/L.", "properties": "Charges, spins and Wiberg's bond orders are of ωB97M-V's orbitals in SMD, in intrinsic atomic orbitals that are built on the free atoms' Hartree–Fock orbitals. The frontier levels are that calculation's too, where the lowest empty one is often a diffuse state, and the dipole is about the centre of mass.", "tests": "Of 464 species that were searched again with twice the starts, 13 came out over 14 kJ/mol lower with outer waters, which is 2.5 powers of ten in a constant, and 13 as much higher. The largest fall was 25 kJ/mol. Of 925 searches of outer waters on ions that had several, 1 ended over 25 kJ/mol above their middle one, or the lower of two. Such a stray is left out, but wouldn't be noticed in a complex with a ligand, which nearly always has only one. In 189 reactions with no outer waters, ωB97M-V/def2-QZVPPD was 2.9 kJ/mol from the main method on average (4.2% of their free energies' mean size). In 189 reactions with no outer waters, ωB97M-V by Psi4 was 0.9 kJ/mol from the main method on average (1.3% of their free energies' mean size).", "runs": "The runs below include those on rival forms, whose warnings needn't apply to the forms that are used."}, "doubts": ["Some of these results are doubtful; see the notes after them."], "results": [{"model": "with 12 outer waters", "equation": "[NbOF₃(H₂O)₂] + HF ⇌ [NbF₄(OH)(H₂O)] + H₂O", "known_error": "We found too few measured constants of this sort to check it. As a rough guide, this is the check of our binding constants. Against 553 binding constants that were measured, or follow from measured constants, ωB97M-V's values with 12 outer waters were 2.5 powers of ten off on average (50% of their mean size), with a mean error of +1.8.", "scatter": "Independent searches of one solute's outer waters scatter by about 6 kJ/mol, which here is a standard deviation of about 1.5 in the value.", "log₁₀ K of exchange": {"ωB97M-V": -0.6, "PBE0-D3(BJ)": 0.2, "r²SCAN-D4": 0.7}}, {"model": "with no outer waters", "equation": "[NbOF₃(H₂O)₂] + HF ⇌ [NbF₄(OH)(H₂O)] + H₂O", "known_error": "We found too few measured constants of this sort to check it. As a rough guide, this is the check of our binding constants. Against 553 binding constants that were measured, or follow from measured constants, ωB97M-V's values with no outer waters were 9.3 powers of ten off on average (185% of their mean size), with a mean error of +9.3.", "log₁₀ K of exchange": {"ωB97M-V": 2.2, "PBE0-D3(BJ)": 2.1, "r²SCAN-D4": 3.8, "LC-ωPBE-D3(BJ)": 2.9}, "in_another_continuum": {"ωB97M-V in C-PCM": 2.3}}], "free_energy's_parts_kJ_per_mol": {"ωB97M-V energy in a vacuum": -64.2, "ωB97M-V SMD solvation": 38.7, "B3LYP-D4 nuclear motion, with spin and symmetry": 13.1, "total with no outer waters": -12.5, "ωB97M-V change to the model with outer waters": 15.6, "total with 12 outer waters": 3.2}, "species": [{"species": "[NbOF₃(H₂O)₂]", "spin": "singlet", "coordination_number": 6, "shape": "distorted octahedral", "opposite_each_other": ["F and F", "F and H₂O", "H₂O and O"], "bonds_to_the_centre": [{"donor": "F", "B3LYP-D4_lengths_Å": [1.91, 1.926, 1.926], "ωB97M-V_bond_orders": [0.71, 0.67, 0.67]}, {"donor": "O", "B3LYP-D4_lengths_Å": [1.721], "ωB97M-V_bond_orders": [1.86]}, {"donor": "H₂O", "B3LYP-D4_lengths_Å": [2.237, 2.412], "ωB97M-V_bond_orders": [0.3, 0.18]}], "ωB97M-V_charges_e": {"Nb": 1.97, "F, on average": -0.54, "H₂O, on average": 0.16, "O": -0.66}, "most_positive_proton": {"on": "O", "ωB97M-V_charge_e": 0.449, "B3LYP-D4_bond_length_Å": 0.973}, "ωB97M-V_levels_eV": {"highest filled": -11.906, "lowest empty": 0.358}, "ωB97M-V_dipole_D": 12.58, "ωB97M-V_SMD_solvation_energy_kJ_per_mol": -132.2, "CCSD_T1_diagnostic": 0.0203, "B3LYP-D4_zero_point_energy_kJ_per_mol": 149.4, "symmetry_number": 1, "searched": {"relaxations by the learned potential": 352, "constitutions ranked by DFT": 18, "forms that DFT began to relax": 9}, "other_forms": [{"form": "[NbOF₃(H₂O)₃]", "spin": "singlet", "shape": "pentagonal bipyramidal", "donors": {"F": 3, "O": 1, "H₂O": 3}, "free_energy_above_it_with_no_outer_waters_kJ_per_mol": {"ωB97M-V": 25.7, "PBE0-D3(BJ)": 31.1, "r²SCAN-D4": 22.3, "LC-ωPBE-D3(BJ)": 33.1}}, {"form": "[NbOF₃(H₂O)]", "spin": "singlet", "shape": "square pyramidal", "donors": {"F": 3, "O": 1, "H₂O": 1}, "free_energy_above_it_with_no_outer_waters_kJ_per_mol": {"ωB97M-V": 19.1, "PBE0-D3(BJ)": 13.7, "r²SCAN-D4": 20.2, "LC-ωPBE-D3(BJ)": 14.9}}], "forms_compared_with_outer_waters": {"about": "Each is from its own search, and as DFT left it. Their free energies are by ωB97M-V and the learned potential's vibrations, and are unsure by about 10 kJ/mol. ", "forms": [{"form": "[NbOF₃(H₂O)₂]", "spin": "singlet", "shape": "octahedral", "donors": {"F": 3, "H₂O": 2, "O": 1}, "free_energy_kJ_per_mol": 0}, {"form": "[NbOF₃(H₂O)₃]", "spin": "singlet", "shape": "pentagonal bipyramidal", "donors": {"F": 3, "H₂O": 3, "O": 1}, "free_energy_kJ_per_mol": 23}]}, "its_clusters_with_outer_waters": [{"hydrogen_bonds_given_to_the_outer_waters": 4, "hydrogen_bonds_taken_from_them": 3, "ωB97M-V_charge_on_them_e": 0.25, "B3LYP-D4_bonds_to_the_centre_Å": {"F": [1.921, 1.928, 1.947], "O": [1.737], "H₂O": [2.115, 2.385]}, "ωB97M-V_chemical_potential_less_that_with_no_outer_waters_kJ_per_mol": -5.4}]}, {"species": "HF", "spin": "singlet", "most_positive_proton": {"on": "F", "ωB97M-V_charge_e": 0.511, "B3LYP-D4_bond_length_Å": 0.936}, "ωB97M-V_most_negative_donor's_charge_e": -0.51, "ωB97M-V_levels_eV": {"highest filled": -14.327, "lowest empty": 2.126}, "ωB97M-V_dipole_D": 2.17, "ωB97M-V_SMD_solvation_energy_kJ_per_mol": -17.9, "CCSD_T1_diagnostic": 0.01, "B3LYP-D4_zero_point_energy_kJ_per_mol": 23.4, "symmetry_number": 1, "searched": {"relaxations by the learned potential": 88, "constitutions ranked by DFT": 1, "forms that DFT began to relax": 1}, "its_clusters_with_outer_waters": [{"hydrogen_bonds_given_to_the_outer_waters": 1, "hydrogen_bonds_taken_from_them": 2, "ωB97M-V_charge_on_them_e": 0.17, "ωB97M-V_chemical_potential_less_that_with_no_outer_waters_kJ_per_mol": -12.1}, {"hydrogen_bonds_given_to_the_outer_waters": 1, "hydrogen_bonds_taken_from_them": 1, "ωB97M-V_charge_on_them_e": 0.16, "ωB97M-V_chemical_potential_less_that_with_no_outer_waters_kJ_per_mol": -9.1}, {"hydrogen_bonds_given_to_the_outer_waters": 1, "hydrogen_bonds_taken_from_them": 2, "ωB97M-V_charge_on_them_e": 0.17, "ωB97M-V_chemical_potential_less_that_with_no_outer_waters_kJ_per_mol": -8.6}]}, {"species": "[NbF₄(OH)(H₂O)]", "spin": "singlet", "coordination_number": 6, "shape": "distorted octahedral", "opposite_each_other": ["F and F", "F and F", "H₂O and OH"], "bonds_to_the_centre": [{"donor": "F", "B3LYP-D4_lengths_Å": [1.91, 1.91, 1.915, 1.916], "ωB97M-V_bond_orders": [0.71, 0.71, 0.71, 0.7]}, {"donor": "OH", "B3LYP-D4_lengths_Å": [1.819], "ωB97M-V_bond_orders": [1.2]}, {"donor": "H₂O", "B3LYP-D4_lengths_Å": [2.258], "ωB97M-V_bond_orders": [0.28]}], "ωB97M-V_charges_e": {"Nb": 2.1, "F, on average": -0.52, "OH": -0.19, "H₂O": 0.19}, "most_positive_proton": {"on": "O", "ωB97M-V_charge_e": 0.455, "B3LYP-D4_bond_length_Å": 0.969}, "ωB97M-V_levels_eV": {"highest filled": -12.674, "lowest empty": -0.085}, "ωB97M-V_dipole_D": 1.82, "ωB97M-V_SMD_solvation_energy_kJ_per_mol": -80.7, "CCSD_T1_diagnostic": 0.0199, "B3LYP-D4_zero_point_energy_kJ_per_mol": 117.3, "symmetry_number": 4, "searched": {"relaxations by the learned potential": 352, "constitutions ranked by DFT": 15, "forms that DFT began to relax": 9}, "other_forms": [{"form": "[NbF₄(OH)(H₂O)₂]", "spin": "singlet", "shape": "pentagonal bipyramidal", "donors": {"F": 4, "OH": 1, "H₂O": 2}, "free_energy_above_it_with_no_outer_waters_kJ_per_mol": {"ωB97M-V": 23.0, "PBE0-D3(BJ)": 27.5, "r²SCAN-D4": 17.6, "LC-ωPBE-D3(BJ)": 30.8}}], "B3LYP-D4_harmonic_wavenumbers_cm⁻¹": "66 107 124 133 179 187 199 205 231 260 269 296 315 373 543 583 586 622 625 787 1572 3731 3804 3808", "B3LYP-D4_atoms_Å": "Nb 0.000 0.000 0.000; F -1.199 -1.300 0.735; F -1.500 1.140 -0.310; F 1.428 -0.832 0.958; F 1.137 1.514 -0.284; O 0.200 -0.768 -1.637; O -0.234 0.955 2.033; H 0.286 -1.216 -2.492; H -1.085 1.361 2.273; H 0.077 0.479 2.822", "forms_compared_with_outer_waters": {"about": "Each is from its own search, and as DFT left it. Their free energies are by ωB97M-V and the learned potential's vibrations, and are unsure by about 10 kJ/mol. ", "forms": [{"form": "[NbF₄(OH)(H₂O)]", "spin": "singlet", "shape": "octahedral", "donors": {"F": 4, "OH": 1, "H₂O": 1}, "free_energy_kJ_per_mol": 0}, {"form": "[NbF₄(OH)(H₂O)₂]", "spin": "singlet", "shape": "pentagonal bipyramidal", "donors": {"F": 4, "OH": 1, "H₂O": 2}, "free_energy_kJ_per_mol": 4}]}, "its_clusters_with_outer_waters": [{"hydrogen_bonds_given_to_the_outer_waters": 3, "hydrogen_bonds_taken_from_them": 3, "ωB97M-V_charge_on_them_e": 0.29, "B3LYP-D4_bonds_to_the_centre_Å": {"F": [1.911, 1.918, 1.947, 1.956], "OH": [1.809], "H₂O": [2.199]}, "ωB97M-V_chemical_potential_less_that_with_no_outer_waters_kJ_per_mol": -8.7}], "the_first_cluster's_B3LYP-D4_atoms_Å": "Nb 0.000 0.000 0.000; F -0.411 -1.635 0.916; F -1.379 0.885 0.984; F 1.705 -0.800 -0.528; F 0.620 1.732 -0.639; O -0.827 -0.359 -1.568; O 1.221 0.504 1.758; H -0.746 -0.277 -2.634; H 1.122 1.405 2.194; H 2.202 0.303 1.774; O 2.604 6.229 -0.672; H 2.459 5.350 -0.235; H 3.349 6.629 -0.198; O -0.524 -0.158 -4.008; H -1.246 0.339 -4.426; H 0.298 0.398 -4.132; O 2.210 3.761 0.409; H 1.550 3.234 -0.081; H 3.046 3.234 0.287; O 0.922 3.797 -3.572; H 0.382 4.220 -4.256; H 1.712 4.388 -3.460; O 5.580 -1.080 -1.966; H 4.881 -0.410 -2.164; H 6.360 -0.562 -1.714; O 4.367 2.183 -0.025; H 4.269 1.488 0.663; H 4.084 1.734 -0.853; O 3.856 0.107 1.787; H 4.269 0.022 2.660; H 4.078 -0.725 1.288; O 3.451 0.630 -2.172; H 2.839 0.112 -1.616; H 2.903 0.907 -2.945; O 1.710 1.322 -4.202; H 2.098 1.328 -5.090; H 1.431 2.265 -4.021; O 3.096 5.389 -3.212; H 3.905 4.855 -3.197; H 2.995 5.730 -2.286; O 4.191 -2.066 0.223; H 3.280 -1.968 -0.102; H 4.749 -1.765 -0.536; O 1.089 2.941 2.763; H 1.677 3.054 3.525; H 1.560 3.362 1.999"}], "notes_on_the_results": {"doubts": ["[NbF₄(OH)(H₂O)]: Other clusters with outer waters were dropped as DFT relaxed them (in 4 attempts, a hydroxide or hydronium ion split off), so any that lasted may be untypical."]}, "run_times": ["a search by a learned potential (OrbMol-v2, with a cheap continuum), with single points by B3LYP-D4 in C-PCM water in PySCF, 4 runs (2 to 14 atoms): 18 to 128 s each on 8 vCPUs (AMD EPYC).", "relaxation of the likeliest forms by B3LYP-D4 in C-PCM water, in PySCF, 2 runs (13 to 14 atoms): 298 to 395 s each on 8 vCPUs (AMD EPYC).", "a search by a learned potential (OrbMol-v2, with a cheap continuum), with single points and forces by B3LYP-D4 in C-PCM water in PySCF, 2 runs (13 to 14 atoms): 163 to 180 s each on 8 vCPUs (AMD EPYC).", "relaxation of the likeliest forms by B3LYP-D4 in C-PCM water, in PySCF, 2 runs (2 to 3 atoms): 16 to 17 s each on 4 vCPUs (AMD EPYC).", "vibrations by B3LYP-D4 in C-PCM water, in PySCF, 5 runs (2 to 11 atoms): 5 to 358 s each on 4 vCPUs (AMD EPYC, Intel Xeon).", "def2-TZVPD single points in PySCF, in four functionals in SMD water, and in ωB97M-V also in C-PCM and a vacuum, 10 runs (2 to 14 atoms): 9 to 270 s each on 4 vCPUs (AMD EPYC).", "vibrations by B3LYP-D4 in C-PCM water, in PySCF, 2 runs (13 to 14 atoms): 140 to 174 s each on 16 vCPUs (AMD EPYC).", "a search for forms with more bound waters by a learned potential (OrbMol-v2, with a cheap continuum), with single points by B3LYP-D4 in C-PCM water in PySCF, 2 runs (13 to 14 atoms): 34 to 38 s each on 8 vCPUs (AMD EPYC, Intel Xeon).", "a search of outer waters by a learned potential (OrbMol-v2, with a cheap continuum), 7 runs (38 to 50 atoms): 374 to 1,082 s each on 32 vCPUs (AMD EPYC, Intel Xeon).", "relaxation with outer waters by B3LYP-D4 in C-PCM water, in PySCF, 11 runs (38 to 50 atoms): 313 to 1,287 s each on 16 vCPUs (AMD EPYC, Intel Xeon).", "a search of outer waters by a learned potential (OrbMol-v2, with a cheap continuum), with a closed-shell stand-in for the centre, 4 runs (46 to 50 atoms): 644 to 1,259 s each on 32 vCPUs (AMD EPYC, Intel Xeon).", "def2-TZVPD single points in PySCF, in three functionals in SMD water, 4 runs (46 to 50 atoms): 828 to 1,073 s each on 16 vCPUs (AMD EPYC, Intel Xeon).", "vibrations with outer waters by B3LYP-D4 in C-PCM water, in PySCF, 7 runs (38 to 47 atoms): 856 to 1,393 s each on 32 vCPUs (AMD EPYC, Intel Xeon).", "def2-TZVPD single points in PySCF, in three functionals in SMD water, 3 runs (38 atoms): 551 to 857 s each on 8 vCPUs (AMD EPYC, Intel Xeon)."]}